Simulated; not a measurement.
{"series": "Responses to fields and strains: Hf0.5Zr0.5O2 with 1 X on cation sites and 1 anion vacancy, in a cell of 32 formula units, as a (111) film at +1% strain", "what_changes": "the element X", "about": "These values are gathered from the members' own records, and the series may have further members that aren't given here. A pair of members is compared in the methods that have both. The methods disagree on it if two put it in opposite orders, each by more than any stated margin, and it's otherwise too close to tell if one is within that margin. Signs are counted likewise. A percentage is null where the mean size is within the margin. Agreement between methods doesn't show that they're right.", "quantities": [{"quantity": "the polar phase's static permittivity normal to the film", "methods_and_checks": ["DFT, for one domain at 0 K, from structures that the learned potential PET-MAD proposed. Each functional has its own relaxations. Against measurements, the static permittivity of stress-free cells in r²SCAN+rVV10 had errors of −31 to +145% (8 values) in HfO2 and its alloys and −11 to +27% (6 values) in ZrO2 and its alloys."], "members": [{"member": "Sr", "r²SCAN+rVV10": 23.6, "r²SCAN": 24.4, "PBEsol": 25.0, "LDA": 23.5}, {"member": "Mg", "r²SCAN+rVV10": 23.5, "r²SCAN": 24.1, "PBEsol": 24.8, "LDA": 23.6}, {"member": "Ca", "r²SCAN+rVV10": 23.7, "r²SCAN": 24.4, "PBEsol": 25.0, "LDA": 23.8}, {"member": "Ba", "r²SCAN+rVV10": 23.4, "r²SCAN": 24.3, "PBEsol": 24.8, "LDA": 23.3}], "agreement": {"margin": 0.2, "all methods": {"on_each_member's_sign": {"agree": 4, "disagree": 0}, "on_each_pair's_order": {"agree": 0, "disagree": 0, "too_close_to_tell": 6}}, "r²SCAN against r²SCAN+rVV10": {"on_each_member's_sign": {"agree": 4, "disagree": 0}, "on_each_pair's_order": {"agree": 0, "disagree": 0, "too_close_to_tell": 6}, "mean_difference": 0.75, "mean_absolute_difference_as_percent_of_the_mean_size": 3.2, "mean_absolute_difference_in_changes_between_members_as_percent_of_their_mean_size": null}, "PBEsol against r²SCAN+rVV10": {"on_each_member's_sign": {"agree": 4, "disagree": 0}, "on_each_pair's_order": {"agree": 0, "disagree": 0, "too_close_to_tell": 6}, "mean_difference": 1.35, "mean_absolute_difference_as_percent_of_the_mean_size": 5.7, "mean_absolute_difference_in_changes_between_members_as_percent_of_their_mean_size": null}, "LDA against r²SCAN+rVV10": {"on_each_member's_sign": {"agree": 4, "disagree": 0}, "on_each_pair's_order": {"agree": 1, "disagree": 0, "too_close_to_tell": 5}, "mean_difference": 0.0, "mean_absolute_difference_as_percent_of_the_mean_size": 0.4, "mean_absolute_difference_in_changes_between_members_as_percent_of_their_mean_size": null}}}, {"quantity": "the polar phase's e33, in C/m²", "methods_and_checks": ["DFT, for one domain at 0 K, from structures that the learned potential PET-MAD proposed. Each functional has its own relaxations. Signs are for an axis along the polarisation, as counted from the fluorite structure. This quantity wasn't checked against measurements in HfO2 or ZrO2."], "members": [{"member": "Sr", "r²SCAN+rVV10": -1.37, "r²SCAN": -1.26, "PBEsol": -1.28, "LDA": -1.43}, {"member": "Mg", "r²SCAN+rVV10": -1.26, "r²SCAN": -1.19, "PBEsol": -1.19, "LDA": -1.3}, {"member": "Ca", "r²SCAN+rVV10": -1.26, "r²SCAN": -1.14, "PBEsol": -1.17, "LDA": -1.31}, {"member": "Ba", "r²SCAN+rVV10": -1.42, "r²SCAN": -1.33, "PBEsol": -1.34, "LDA": -1.5}], "agreement": {"margin": 0.015, "all methods": {"on_each_member's_sign": {"agree": 4, "disagree": 0}, "on_each_pair's_order": {"agree": 5, "disagree": 0, "too_close_to_tell": 1}}, "r²SCAN against r²SCAN+rVV10": {"on_each_member's_sign": {"agree": 4, "disagree": 0}, "on_each_pair's_order": {"agree": 5, "disagree": 0, "too_close_to_tell": 1}, "mean_difference": 0.0975, "mean_absolute_difference_as_percent_of_the_mean_size": 7.3, "mean_absolute_difference_in_changes_between_members_as_percent_of_their_mean_size": 28.8}, "PBEsol against r²SCAN+rVV10": {"on_each_member's_sign": {"agree": 4, "disagree": 0}, "on_each_pair's_order": {"agree": 5, "disagree": 0, "too_close_to_tell": 1}, "mean_difference": 0.0825, "mean_absolute_difference_as_percent_of_the_mean_size": 6.2, "mean_absolute_difference_in_changes_between_members_as_percent_of_their_mean_size": 11.9}, "LDA against r²SCAN+rVV10": {"on_each_member's_sign": {"agree": 4, "disagree": 0}, "on_each_pair's_order": {"agree": 5, "disagree": 0, "too_close_to_tell": 1}, "mean_difference": -0.0575, "mean_absolute_difference_as_percent_of_the_mean_size": 4.3, "mean_absolute_difference_in_changes_between_members_as_percent_of_their_mean_size": 22.0}}}, {"quantity": "the polar phase's d33 with its plane clamped, in pm/V", "methods_and_checks": ["DFT, for one domain at 0 K, from structures that the learned potential PET-MAD proposed. Each functional has its own relaxations. Signs are for an axis along the polarisation, as counted from the fluorite structure. This quantity wasn't checked against measurements in HfO2 or ZrO2."], "members": [{"member": "Sr", "r²SCAN+rVV10": -1.99, "r²SCAN": -2.28, "PBEsol": -1.83, "LDA": -1.4}, {"member": "Mg", "r²SCAN+rVV10": -1.04, "r²SCAN": -1.51, "PBEsol": -0.95, "LDA": -0.27}, {"member": "Ca", "r²SCAN+rVV10": -1.31, "r²SCAN": -1.6, "PBEsol": -1.2, "LDA": -0.59}, {"member": "Ba", "r²SCAN+rVV10": -2.22, "r²SCAN": -2.59, "PBEsol": -2.08, "LDA": -1.69}], "agreement": {"margin": 0.05, "all methods": {"on_each_member's_sign": {"agree": 4, "disagree": 0}, "on_each_pair's_order": {"agree": 6, "disagree": 0}}, "r²SCAN against r²SCAN+rVV10": {"on_each_member's_sign": {"agree": 4, "disagree": 0}, "on_each_pair's_order": {"agree": 6, "disagree": 0}, "mean_difference": -0.355, "mean_absolute_difference_as_percent_of_the_mean_size": 21.6, "mean_absolute_difference_in_changes_between_members_as_percent_of_their_mean_size": 14.7}, "PBEsol against r²SCAN+rVV10": {"on_each_member's_sign": {"agree": 4, "disagree": 0}, "on_each_pair's_order": {"agree": 6, "disagree": 0}, "mean_difference": 0.125, "mean_absolute_difference_as_percent_of_the_mean_size": 7.6, "mean_absolute_difference_in_changes_between_members_as_percent_of_their_mean_size": 5.7}, "LDA against r²SCAN+rVV10": {"on_each_member's_sign": {"agree": 4, "disagree": 0}, "on_each_pair's_order": {"agree": 6, "disagree": 0}, "mean_difference": 0.653, "mean_absolute_difference_as_percent_of_the_mean_size": 39.8, "mean_absolute_difference_in_changes_between_members_as_percent_of_their_mean_size": 20.1}}}, {"quantity": "the tetragonal phase's static permittivity normal to the film, with its fourfold axis at about 55° to the film's normal", "methods_and_checks": ["DFT, for one domain at 0 K, from structures that the learned potential PET-MAD proposed. Each functional has its own relaxations. Against measurements, the static permittivity of stress-free cells in r²SCAN+rVV10 had errors of −31 to +145% (8 values) in HfO2 and its alloys and −11 to +27% (6 values) in ZrO2 and its alloys."], "members": [{"member": "Sr", "note": "In every method the tetragonal cell has distorted with the cell's own period, and only 59 to 77% of the Hf and Zr that could have eight bonds keep them. That can halve its permittivity.", "r²SCAN+rVV10": 38.0, "r²SCAN": 41.6, "PBEsol": 38.6, "LDA": 34.1}, {"member": "Mg", "note": "In every method the tetragonal cell has distorted with the cell's own period, and only 48 to 70% of the Hf and Zr that could have eight bonds keep them. That can halve its permittivity.", "r²SCAN+rVV10": 32.5, "r²SCAN": 33.6, "PBEsol": 33.3, "LDA": 31.3}, {"member": "Ca", "note": "In r²SCAN and PBEsol the tetragonal cell has distorted with the cell's own period, and only 70 to 77% of the Hf and Zr that could have eight bonds keep them. That can halve its permittivity. The other methods are in a less distorted form.", "r²SCAN+rVV10": 36.2, "r²SCAN": 41.6, "PBEsol": 38.4, "LDA": 35.4}, {"member": "Ba", "note": "In every method the tetragonal cell has distorted with the cell's own period, and only 37 to 44% of the Hf and Zr that could have eight bonds keep them. That can halve its permittivity.", "r²SCAN+rVV10": 32.8, "r²SCAN": 34.5, "PBEsol": 36.7, "LDA": 31.7}], "agreement": {"margin": 0.4, "all methods": {"on_each_member's_sign": {"agree": 4, "disagree": 0}, "on_each_pair's_order": {"agree": 4, "disagree": 1, "too_close_to_tell": 1}}, "r²SCAN against r²SCAN+rVV10": {"on_each_member's_sign": {"agree": 4, "disagree": 0}, "on_each_pair's_order": {"agree": 4, "disagree": 0, "too_close_to_tell": 2}, "mean_difference": 2.95, "mean_absolute_difference_as_percent_of_the_mean_size": 8.5, "mean_absolute_difference_in_changes_between_members_as_percent_of_their_mean_size": 74.4}, "PBEsol against r²SCAN+rVV10": {"on_each_member's_sign": {"agree": 4, "disagree": 0}, "on_each_pair's_order": {"agree": 4, "disagree": 0, "too_close_to_tell": 2}, "mean_difference": 1.88, "mean_absolute_difference_as_percent_of_the_mean_size": 5.4, "mean_absolute_difference_in_changes_between_members_as_percent_of_their_mean_size": 56.8}, "LDA against r²SCAN+rVV10": {"on_each_member's_sign": {"agree": 4, "disagree": 0}, "on_each_pair's_order": {"agree": 4, "disagree": 1, "too_close_to_tell": 1}, "mean_difference": -1.75, "mean_absolute_difference_as_percent_of_the_mean_size": 5.0, "mean_absolute_difference_in_changes_between_members_as_percent_of_their_mean_size": 47.2}}}, {"quantity": "the monoclinic phase's static permittivity normal to the film, with its long axis (when stress-free) at about 55° to the film's normal, its twofold axis at about 55° to the film's normal and the normal within its obtuse angle", "methods_and_checks": ["DFT, for one domain at 0 K, from structures that the learned potential PET-MAD proposed. Each functional has its own relaxations. Against measurements, the static permittivity of stress-free cells in r²SCAN+rVV10 had errors of −31 to +145% (8 values) in HfO2 and its alloys and −11 to +27% (6 values) in ZrO2 and its alloys."], "members": [{"member": "Sr", "r²SCAN+rVV10": 21.5, "r²SCAN": 21.9, "PBEsol": 22.2, "LDA": 20.9}, {"member": "Mg", "r²SCAN+rVV10": 21.0, "r²SCAN": 21.4, "PBEsol": 21.7, "LDA": 20.6}, {"member": "Ca", "r²SCAN+rVV10": 21.1, "r²SCAN": 21.4, "PBEsol": 21.8, "LDA": 20.5}, {"member": "Ba", "r²SCAN+rVV10": 21.7, "r²SCAN": 22.1, "PBEsol": 22.5, "LDA": 21.1}], "agreement": {"margin": 0.2, "all methods": {"on_each_member's_sign": {"agree": 4, "disagree": 0}, "on_each_pair's_order": {"agree": 4, "disagree": 0, "too_close_to_tell": 2}}, "r²SCAN against r²SCAN+rVV10": {"on_each_member's_sign": {"agree": 4, "disagree": 0}, "on_each_pair's_order": {"agree": 4, "disagree": 0, "too_close_to_tell": 2}, "mean_difference": 0.375, "mean_absolute_difference_as_percent_of_the_mean_size": 1.8, "mean_absolute_difference_in_changes_between_members_as_percent_of_their_mean_size": 12.0}, "PBEsol against r²SCAN+rVV10": {"on_each_member's_sign": {"agree": 4, "disagree": 0}, "on_each_pair's_order": {"agree": 4, "disagree": 0, "too_close_to_tell": 2}, "mean_difference": 0.725, "mean_absolute_difference_as_percent_of_the_mean_size": 3.4, "mean_absolute_difference_in_changes_between_members_as_percent_of_their_mean_size": 12.0}, "LDA against r²SCAN+rVV10": {"on_each_member's_sign": {"agree": 4, "disagree": 0}, "on_each_pair's_order": {"agree": 4, "disagree": 0, "too_close_to_tell": 2}, "mean_difference": -0.55, "mean_absolute_difference_as_percent_of_the_mean_size": 2.6, "mean_absolute_difference_in_changes_between_members_as_percent_of_their_mean_size": 24.0}}}]}